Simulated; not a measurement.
{"formula": "Y7CoI12", "space_group": "R-3", "property": "Bader charges", "method": {"name": "r²SCAN+rVV10, with Bader's analysis of the density", "program": "our DFT code", "known_error": "In our tests on over 100 crystals, our DFT code's and VASP's mean charges of an element differed by 0.01 e in the median, and by about 0.3 e at most, in perchlorates, where our DFT code's match a calculation with all the electrons."}, "notes": ["Sites are numbered by element in the order of the structure's list, and are given only where an element's atoms differ by 0.05 e or more.", "A Bader charge is not an oxidation state: in a salt it's usually smaller, and in an alloy it also counts how the atoms share the space.", "Our own script averages the atoms' charges, and gives any maximum of the density on a bond between two like atoms of a non-metal or metalloid to those atoms.", "The values leave out spin–orbit coupling."], "caution": "The crystal's structure or ground state is in some doubt; see the notes after the results.", "structure": {"cell": {"a": 15.338, "c": 10.704}, "sites": [["Y", "3a", 0, 0, 0], ["Y", "18f", 0.043, 0.1562, 0.3629], ["Co", "3b", 0, 0, 0.5], ["I", "18f", 0.0159, 0.5872, 0.1594], ["I", "18f", 0.0509, 0.1818, 0.8392]], "relaxed_in": "r²SCAN+rVV10", "starting_structure": "a calculated one from the Materials Cloud three-dimensional crystals database, as copied in the data set Massive Atomic Diversity"}, "values": {"mean_charges_e": {"Y": 1.69, "Co": -3.14, "I": -0.72}, "charges_of_unlike_sites_e": {"Y1": 1.94, "Y2": 1.65}, "mean_basin_volumes_Å3": {"Y": 17.3, "Co": 34.5, "I": 47.4}}, "ground_state": {"method": "r²SCAN+rVV10", "program": "our DFT code", "energy_above_hull_meV_per_atom": 0, "magnetic_order": "none"}, "notes_on_the_results": {"notes": ["The remaining notes are on the crystal's structure and ground state.", "The ground state's band edges weren't searched for again with spin–orbit coupling, so its gap with that may be too wide.", "In r²SCAN+rVV10, a gap as narrow as this crystal's is often half the real one, or less."]}, "run_times": {"this_property": ["Our DFT code, r²SCAN+rVV10 single point with Bader charges (20 atoms, 4×4×4 k-mesh): 31 s on 16 vCPUs (AMD EPYC)."]}}